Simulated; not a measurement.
{"what": "The least recoil energy that knocks In off a surface, as in sputtering and in the ion step of plasma atomic layer etching", "surface": "bare InP(110)", "kick": "It's given to the In atom, along the outward normal.", "series": "Other records change the material, its ending, the modifier, its coverage, the kicked atoms or the angle.", "method": "Born–Oppenheimer molecular dynamics in plane-wave PAW DFT, with r²SCAN in VASP, a cutoff of 400 eV and no dipole correction. It has a shifted 2×2 mesh, Gaussian smearing of 0.08 eV, whose free energy it follows, and the PAW files In_d and P.", "search": "The kicked atoms are given one common velocity, and the rest start still, at 0 K. Velocity Verlet moves them on VASP's forces, with no thermostat and a time step that keeps each move under about 0.1 Å. As bonds stretch, the electrons are solved again from spin-polarised starts, and a lower state is taken. A trial near the threshold then goes back to about where that state became the lower. The energy that it still gains is added to the outward motion of the kicked atoms and their ligands. A trial ends once the leading atom has turned back, or has come clear, with whatever it carries, by 2.5 Å more than the covalent radii's sum and at least 4 Å, or by 0.8 Å less once it's over the whole slab and pulled by under 0.2 eV/Å. One that does neither in 1.6 ps or 700 steps, or that nears the slab's next image, counts as not leaving. One that is clear counts as leaving if it has energy to spare. That is its kinetic energy along the normal, less the binding that remains and the numerical drift of the total energy, of which a hot molecule, or one with atoms that weren't kicked, is charged only its rise's share. The binding comes from the slab and the fragment calculated apart, each neutral and as it stands. Kicks are tried until one that takes it off and one that doesn't lie within 6%. That assumes that a stronger kick never does less, which can fail where the atom runs into others or can take them with it. Where that seemed likely, a weaker kick was tried too.", "limits": "This is one site and one direction, and counts only the first flight. What leaves is taken to be neutral, and the electrons stay in their lowest state that was found. Their total spin is free to change, which a real flight may be too quick for, and would then cost more. There are no vibrations, which would spread the threshold, and no spin–orbit coupling, which would lower it for a heavy open-shell atom. It isn't the ion energy at which sputtering begins, since an ion passes on only part of its energy, and that has to be turned outwards.", "check_against_measurements": "Three thresholds in r²SCAN were checked against electron-beam damage. A threshold's largest part is the energy to free an atom, which was checked by 24 elements' cohesive energies, without zero-point or spin–orbit terms. In r²SCAN those are a mean of 0.36 eV (6%) off, and the differences between elements 0.51 eV (25%), of which 94% have the right sign. The three thresholds meet the marks that were set beforehand, and those differences miss theirs, of 20%. Neither check has a surface of this sort, so it's unchecked.", "slab": "In₃₀P₃₀, over 147 Å². The slab was cut from the bulk crystal, with 5 atomic layers and a bare, relaxed back. The lowest 2 are held. Its lattice is r²SCAN+rVV10's, from our DFT code. Its free atoms were relaxed in r²SCAN in VASP, to a largest force of 0.03 eV/Å.", "threshold_in_r²SCAN": {"eV": 6.61, "between_eV": [6.457, 6.812], "found": "where the spare energy vanishes, by interpolation", "the_In_leaves_just_above_it_as": "In", "ratio_to_the_frozen_removal_energy": 1.11}, "the_kicked_atoms": {"about": "In r²SCAN, before the kick. Bonds are judged by distance, up to 1.25 times the covalent radii's sum, but none is counted between a compound's cations, and only one for an H on a non-metal. Bader's charges scatter by about 0.1 e between like atoms.", "kicked_mass_Da": 114.8, "depth_of_the_In_under_the_highest_atom_Å": 0.64, "bonds_to_the_rest_Å": {"In–P": [2.51, 2.51, 2.52]}, "Bader_charges_e": {"the_kicked_In": 0.84, "mean_of_the_atoms_that_hold_it": {"P": -0.84}}, "the_slab's_gap_on_these_k_points_eV": 1.9}, "frozen_removal_energy": {"about": "The energy to take the kicked atoms far away with every atom frozen, theirs and the slab's, as single points on the r²SCAN structure. The slab and the free atoms are each neutral, and each the lowest that a few starting spins led to. The other methods start from r²SCAN's electronic states, and only rVV10 has long-range dispersion. Nothing relaxes, so it's more than a desorption energy.", "eV": {"r²SCAN": 5.93, "r²SCAN+rVV10": 6.17, "PBEsol": 6.35, "RPBE": 5.15, "HSE06": 5.95}, "the_methods": "agree that it costs energy", "spread_eV": 1.2, "spread_%_of_r²SCAN's": 20.2, "moments_in_r²SCAN_μB": {"free In": 1, "the slab that is left": 1.0}}, "trials_in_r²SCAN": [{"kick_eV": 6.457, "outcome": "In comes clear, but would fall back", "after_fs": 257, "steps_calculated": 70, "highest_rise_Å": 4.98, "kinetic_energy_along_the_normal_eV": 0.62, "binding_that_remains_eV": 0.72, "spare_eV": -0.13, "gained_by_changes_of_spin_state_eV": 0.04, "drift_of_the_total_energy_%_of_the_kick": 0.3}, {"kick_eV": 6.812, "outcome": "In leaves", "after_fs": 239, "steps_calculated": 67, "highest_rise_Å": 5.09, "kinetic_energy_along_the_normal_eV": 0.95, "binding_that_remains_eV": 0.74, "spare_eV": 0.18, "gained_by_changes_of_spin_state_eV": 0.04, "drift_of_the_total_energy_%_of_the_kick": 0.6}, {"kick_eV": 7.267, "outcome": "In leaves", "after_fs": 220, "steps_calculated": 65, "highest_rise_Å": 5.15, "kinetic_energy_along_the_normal_eV": 1.46, "binding_that_remains_eV": 0.82, "spare_eV": 0.59, "gained_by_changes_of_spin_state_eV": 0.01, "drift_of_the_total_energy_%_of_the_kick": 0.8}, {"kick_eV": 8.609, "outcome": "In leaves", "after_fs": 184, "steps_calculated": 59, "highest_rise_Å": 5.21, "kinetic_energy_along_the_normal_eV": 2.87, "binding_that_remains_eV": 1.01, "spare_eV": 1.85, "gained_by_changes_of_spin_state_eV": 0.02, "drift_of_the_total_energy_%_of_the_kick": 0.1}], "the_slowest_flight_that_left": {"about": "In r²SCAN, after the kick of 6.812 eV. The rise, the kinetic energy and the pull are along the normal, for the centre of mass of the kicked atoms with any ligands that hung on them, less any that have broken away. Their moment is that within the PAW spheres, which hold only part of it.", "columns": ["fs", "rise_Å", "kinetic_energy_eV", "the_cell's_potential_energy_eV", "pull_back_eV_per_Å", "moment_μB"], "rows": [[16.02, 0.53, 6.22, 0.56, 1.87, 0.0], [33.39, 1.07, 5.07, 1.51, 2.37, 0.0], [49.52, 1.51, 4.01, 2.41, 2.24, 0.0], [71.0, 2.05, 3.46, 3.01, 0.75, 0.0], [93.94, 2.59, 3.07, 3.35, 0.78, 0.0], [114.25, 3.03, 2.69, 3.64, 0.93, 0.0], [139.29, 3.54, 2.19, 4.2, 1.0, 0.0], [168.51, 4.07, 1.67, 4.56, 0.96, 0.0], [197.73, 4.52, 1.28, 5.07, 0.78, 0.0], [235.29, 5.03, 0.97, 5.23, 0.37, 0.1]], "hardest_pull_eV_per_Å": 2.42, "at_a_rise_of_Å": 1.16, "as_In_comes_clear": {"angle_from_the_normal_deg": 10, "kinetic_energy_of_its_sideways_motion_eV": 0.03, "kinetic_energy_of_the_slab_eV": 0.64, "largest_move_of_an_atom_of_the_slab_Å": 0.85}}, "least_energy_of_a_particle_that_could_give_the_kick": {"about": "By the kinematics of one elastic head-on collision, from the r²SCAN threshold. They hold only for one direct hit from behind the atom, as by an electron that has crossed a thin foil, and aren't thresholds for a plasma's ions.", "an_ion_eV": {"He": 50.7, "Ne": 13.0, "Ar": 8.63, "Kr": 6.77, "Xe": 6.64}, "an_electron_keV": 273.0}, "tests_of_the_method": {"The frozen removal energy in r²SCAN on a Γ-centred 3×3 mesh": {"eV": 5.93, "difference_eV": -0.01, "difference_%": -0.1}}, "structure": {"about": "In Å, with atoms counted from 0.", "cell": [[12.486, 0.0, 0.0], [0.0, 11.772, 0.0], [0.0, 0.0, 22.8]], "symbols": ["In", "In", "In", "In", "In", "In", "P", "P", "P", "P", "P", "P", "In", "In", "In", "In", "In", "In", "P", "P", "P", "P", "P", "P", "In", "In", "In", "In", "In", "In", "P", "P", "P", "P", "P", "P", "In", "In", "In", "In", "In", "In", "P", "P", "P", "P", "P", "P", "In", "In", "In", "In", "In", "In", "P", "P", "P", "P", "P", "P"], "positions": [[8.323, 0.413, 2.651], [8.323, 6.301, 2.651], [0.0, 0.414, 2.65], [0.0, 6.3, 2.651], [4.163, 0.413, 2.651], [4.162, 6.301, 2.651], [10.404, 1.655, 2.0], [10.405, 7.544, 2.002], [2.082, 1.655, 2.0], [2.081, 7.544, 2.002], [6.243, 1.657, 2.001], [6.243, 7.545, 2.001], [10.403, 2.927, 4.23], [10.406, 8.813, 4.234], [2.083, 2.927, 4.23], [2.08, 8.813, 4.234], [6.243, 2.928, 4.231], [6.243, 8.815, 4.232], [0.0, 4.403, 4.308], [0.0, 10.294, 4.313], [4.162, 4.407, 4.311], [4.161, 10.292, 4.313], [8.323, 4.407, 4.311], [8.325, 10.292, 4.313], [12.485, 5.885, 6.405], [12.485, 0.002, 6.406], [4.166, 5.892, 6.399], [4.167, 0.007, 6.398], [8.318, 5.895, 6.397], [8.319, 0.008, 6.398], [2.08, 7.389, 6.396], [2.081, 1.505, 6.395], [6.241, 7.401, 6.399], [6.241, 1.516, 6.399], [10.405, 7.39, 6.395], [10.405, 1.508, 6.397], [2.077, 8.803, 8.56], [2.077, 2.917, 8.558], [6.24, 8.82, 8.566], [6.238, 2.934, 8.568], [10.4, 8.803, 8.561], [10.397, 2.921, 8.564], [4.154, 10.292, 8.484], [4.154, 4.407, 8.485], [8.324, 10.293, 8.483], [8.32, 4.41, 8.484], [12.483, 10.288, 8.491], [12.481, 4.402, 8.489], [4.148, 0.409, 10.158], [4.148, 6.297, 10.158], [8.318, 0.408, 10.157], [8.317, 6.297, 10.159], [12.481, 0.404, 10.164], [12.482, 6.288, 10.164], [6.234, 1.648, 10.795], [6.233, 7.539, 10.796], [10.4, 1.653, 10.799], [10.401, 7.539, 10.799], [2.071, 1.656, 10.801], [2.07, 7.542, 10.802]], "held_atoms": [0, 1, 2, 3, 4, 5, 6, 7, 8, 9, 10, 11, 12, 13, 14, 15, 16, 17, 18, 19, 20, 21, 22, 23], "kicked_atoms": [48], "direction_of_the_kick": [0, 0, 1], "moves_of_over_0.2_Å_by_the_end_of_the_trial_at_6.812_eV": {"In 36": [0.14, 0.18, 0.12], "In 38": [-0.15, 0.15, 0.12], "In 39": [-0.06, -0.17, 0.1], "P 42": [0.0, 0.41, 0.36], "In 48": [0.03, 0.16, 5.09], "P 54": [-0.24, -0.74, -0.23], "P 58": [0.29, -0.76, -0.24]}}, "run_times": ["r²SCAN relaxation in VASP (60 atoms): 1,058 s on 32 vCPUs (AMD EPYC).", "single point in VASP (r²SCAN), 8 runs (59 to 60 atoms): 239 to 2,033 s each on 32 vCPUs (AMD EPYC).", "single points of a free atom or molecule in VASP, in several spin states (r²SCAN) (1 atoms): 41 s on 16 vCPUs (Intel Xeon).", "a leg of a r²SCAN trajectory in VASP, 14 runs (60 atoms): 2,634 to 5,442 s each on 32 vCPUs (AMD EPYC, Intel Xeon).", "single points in VASP (r²SCAN, r²SCAN+rVV10, PBEsol, RPBE), 2 runs (59 to 60 atoms): 448 to 511 s each on 32 vCPUs (AMD EPYC, Intel Xeon).", "single points of a free atom or molecule in VASP, in several spin states (r²SCAN, r²SCAN+rVV10, PBEsol, RPBE) (1 atoms): 55 s on 16 vCPUs (AMD EPYC).", "r²SCAN single point in VASP, with Bader's charges by critic2 (60 atoms): 205 s on 32 vCPUs (AMD EPYC).", "single points in VASP (r²SCAN, HSE06), 2 runs (59 to 60 atoms): 2,162 to 6,109 s each on 32 vCPUs (AMD EPYC, Intel Xeon).", "single points of a free atom or molecule in VASP, in several spin states (r²SCAN, HSE06) (1 atoms): 49 s on 16 vCPUs (Intel Xeon)."]}